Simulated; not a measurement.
{"formula": "Ca3Ni3Ga8", "space_group": "Immm", "property": "orbital make-up of the electronic states", "method": {"name": "r²SCAN, with Löwdin's projections of the states", "program": "our DFT code", "known_error": "In our tests on 61 crystals, our DFT code and VASP agreed within 0.05 eV on a centre and 1 point on a share nine times in ten, but another choice of orbitals often changes a share by 10 to 60% of itself, and typically moves a centre by 0.1 eV, or by 0.3 for an early metal's d and 0.7 for a metal's p."}, "notes": ["Our DFT code projects the states on free atoms' orbitals, made orthogonal by Löwdin's method, and our own script averages over energy, so counts and shares are approximate.", "A shell's centre is the mean energy of the middle 80% of its filled states, over all its element's atoms, and its marks are the means around their 10% and 90% points. Its count includes its share of the bonds, so a formally empty shell has one too.", "Energies are from the Fermi level, and states are counted down to −12 eV, or −17 for Ga 4s and Ga 4p. A shell may have gaps between its marks, so its centre is a mean and needn't be a level. Weight in a distant band can pull a mark far out, and the centre too.", "Densities of states are of both spins, and are converged to about 5%, except beside narrow peaks and in dips. Those at the Fermi level are averaged over about 0.1 eV, so beside a steep edge they take in its tail.", "The rest of the states lies in shells that aren't named, such as most elements' outer s, or in no orbital, as between the atoms. Most metals' empty p shells aren't projected on, so their neighbours' counts and shares take in part of that weight.", "The empty d shell of Ca is projected on for the shares, and not for the counts.", "The d shell of Ca is wide enough to take in part of the neighbours' states, so its weight at the Fermi level can be too high."], "structure": {"cell": {"a": 4.154, "b": 9.671, "c": 12.177}, "sites": [["Ca", "2a", 0, 0, 0], ["Ca", "4i", 0, 0, 0.3216], ["Ni", "2d", 0.5, 0, 0.5], ["Ni", "4h", 0, 0.2249, 0.5], ["Ga", "8l", 0, 0.2904, 0.1142], ["Ga", "8l", 0, 0.3576, 0.3312]], "relaxed_in": "r²SCAN", "starting_structure": "a calculated one from the Alexandria database"}, "values": {"filled_shells": {"Ni 3d": {"electrons_per_atom": 8.9, "centre_eV": -1.75, "lower_mark_eV": -2.9, "upper_mark_eV": -0.8}, "Ga 4s": {"electrons_per_atom": 1.2, "centre_eV": -6.61, "lower_mark_eV": -9.6, "upper_mark_eV": -2.3}, "Ga 4p": {"electrons_per_atom": 2.4, "centre_eV": -3.14, "lower_mark_eV": -7.6, "upper_mark_eV": -0.6}}, "states_at_the_fermi_level_per_eV_per_atom": 0.35, "mean_states_per_eV_per_atom_in_ranges_from_the_fermi_level": {"−1.5 to 0 eV": 0.78, "−0.3 to 0 eV": 0.42, "0 to 0.3 eV": 0.36, "0 to 1.5 eV": 0.31}, "shares_at_the_fermi_level_percent": {"Ga 4p": 45, "Ni 3d": 29, "Ca 3d": 15, "Ga 4s": 5, "the rest": 6}, "states_at_the_fermi_level_per_eV_per_atom_of_its_element": {"Ca 3d": 0.25, "Ni 3d": 0.49, "Ga 4s": 0.03, "Ga 4p": 0.28}}, "ground_state": {"method": "r²SCAN", "program": "our DFT code", "energy_above_hull_meV_per_atom": 66, "magnetic_order": "none"}, "notes_on_the_results": {"notes": ["Within 1.5 eV of the Fermi level the density of states, per eV and atom and averaged over about 0.1 eV, is highest (1.61) at −1.35 eV. It stays above half of that from −2.38 to −1.12 eV, which reaches beyond those 1.5 eV. Within 1.5 eV of the Fermi level it is lowest (0.24) at +0.90 eV."]}, "run_times": {"this_property": ["Our DFT code, r²SCAN single point with density of states, 2 runs (14 atoms, 9×9×9 k-mesh, 17×17×17 k-mesh for the density of states): 3.1 to 3.2 min each on 16 vCPUs (Intel Xeon).", "Of these, the runs added for the analysis of the shells (methods run: r²SCAN) used 50 vCPU-minutes.", "Of these, the runs added for the analysis of the Fermi level (methods run: r²SCAN) used 52 vCPU-minutes.", "A calculation may also rest on runs that weren't added for it."]}}